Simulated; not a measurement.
{"formula": "CuGa3As2Te2", "space_group": "P-4m2", "property": "dielectric response", "method": {"name": "r²SCAN perturbation theory for the field, and r²SCAN+rVV10 finite displacements for the vibrations, at 0 K", "program": "dft"}, "notes": ["In our tests on crystals that have gaps under 1.5 eV and no Pb or Bi, the electronic permittivity was up to 40% off.", "Our six compounds of Cu had electronic permittivities 15 to 38% too high.", "The indices and the reflectance, at normal incidence, hold well below the gap and above the vibrations, and the polarisability is by Clausius and Mossotti's relation. A single permittivity is a mean over directions, and the single index and the reflectance follow from the mean electronic permittivity. The principal indices are listed lowest first, and the birefringence is their spread.", "Tensors have x along a and y in the plane of a and b, and a Born tensor is that of the atom at its site's listed position, with a row for each direction of the field. An element's sites are numbered in the structure's order.", "The listed frequencies are harmonic, at Γ and transverse, with each degenerate set given once. Stability away from Γ wasn't calculated.", "The static permittivity is for a cell that keeps its shape, so it leaves out any part from a piezoelectric strain.", "The remaining notes are on the crystal's structure and ground state.", "The ground state's two gaps alone don't show whether spin–orbit coupling has inverted the bands.", "r²SCAN+rVV10 puts Cu's and Ag's filled d levels too high, so such a compound's gap is typically 0.6 to 1.1 eV too narrow, and can close.", "With spin–orbit coupling a gap in r²SCAN+rVV10 is usually too narrow, unless the bands are inverted, so it needn't be nearer the real one than the gap without."], "caution": "Some of these results are doubtful; see the notes after them.", "values": {"static_permittivity": 14.0, "electronic_permittivity": 12.2, "ionic_permittivity": 1.8, "refractive_index": 3.5, "principal_refractive_indices": [3.473, 3.473, 3.55], "birefringence": 0.078, "reflectance_below_the_gap": 0.309, "electronic_polarisability_Å3_per_formula_unit": 37.1, "static_permittivity_tensor": [[14.1, 0, 0], [0, 14.1, 0], [0, 0, 14.0]], "electronic_permittivity_tensor": [[12.1, 0, 0], [0, 12.1, 0], [0, 0, 12.6]], "born_charges_e": [{"site": "Cu", "mean": 0.71, "tensor": [[0.73, 0, 0], [0, 0.73, 0], [0, 0, 0.66]]}, {"site": "Ga1", "mean": 2.14, "tensor": [[2.24, 0, 0], [0, 2.24, 0], [0, 0, 1.94]]}, {"site": "Ga2", "mean": 2.33, "tensor": [[2.46, 0, 0], [0, 2.33, 0], [0, 0, 2.2]]}, {"site": "As", "mean": -2.22, "tensor": [[-2.47, 0, 0], [0, -2.23, 0], [0, 0, -1.97]]}, {"site": "Te", "mean": -1.53, "tensor": [[-2.11, 0, 0], [0, -0.95, 0], [0, 0, -1.53]]}], "infrared_active_frequencies_cm-1": [50, 60, 75, 116, 174, 188, 200, 235, 244, 252, 261], "permittivity_that_each_adds": [0.03, 0.02, 0.0, 0.0, 0.04, 0.05, 0.36, 0.11, 0.0, 0.88, 0.31], "other_optical_frequencies_cm-1": [106, 188, 260], "highest_polar_longitudinal_frequency_cm-1": 271}, "structure": {"cell": {"a": 4.098, "c": 11.733}, "sites": [["Cu", "1a", 0, 0, 0], ["Ga", "1d", 0, 0, 0.5], ["Ga", "2f", 0.5, 0.5, 0.2653], ["As", "2g", 0, 0.5, 0.3822], ["Te", "2g", 0, 0.5, 0.8742]], "relaxed_in": "r²SCAN+rVV10", "starting_structure": "a calculated one, made by putting other elements into a structure from the Materials Project or the Crystallography Open Database and relaxing it with the learned potential PET-OMat"}, "ground_state": {"method": "r²SCAN+rVV10", "program": "dft", "energy_above_hull_meV_per_atom": 16, "magnetic_order": "none"}, "notes_on_the_results": {"notes": ["The least direct gap is only 0.40 eV in r²SCAN, whose gaps are usually too narrow, so the electronic permittivity and the figures that follow from it may be too large. In our tests r²SCAN's ε∞ was 7% above measurement in GaAs, but 29% in Cu₂O, whose band edge has d states.", "Of the 1.80 that the ions add to the mean permittivity, 0.88 comes from the vibration at 252 cm⁻¹ (kinetic energy 52% As and 48% Ga), 0.36 from that at 200 cm⁻¹ (62% Ga and 38% Te) and 0.31 from that at 261 cm⁻¹ (53% Ga and 47% As). The polar vibrations' mean frequency, weighted by what each adds and taken over inverse squares, is 234 cm⁻¹. That leaves out those under 174 cm⁻¹, which together add only 0.06.", "The lowest optical vibration's kinetic energy is 47% Te, 29% Cu and 14% Ga, and the highest one's 53% Ga and 47% As.", "Spin–orbit coupling may invert the bands, and these values, which leave it out, could then be far off."], "on_the_method": {"known_error": "In our tests against measurements, in r²SCAN, electronic permittivities over 5, in transition metals' compounds, were typically 16% too high (12 crystals), and static ones under 20 in those compounds were 13% off (10, mostly measured at room temperature)."}}, "run_times": {"this_property": ["r²SCAN+rVV10 finite-difference Γ-point phonons with their ground state (8 atoms, 196 k-points): 79 s on 16 vCPUs (AMD EPYC).", "r²SCAN DFPT permittivity and Born charges with their ground state (8 atoms, 196 k-points, further k-points of its own for the field's response): 2.9 min on 4 vCPUs (AMD EPYC 9R45).", "Together these used 33 vCPU-minutes."]}}